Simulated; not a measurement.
{"series": "On GaF₃(01-12) at its fivefold site, a reagent hands one CH₃ to one Ga atom, and leaves with one of the surface's halogen atoms", "what_changes": "the reagent", "about": "These values are gathered from the members' own records, and the series may have further members that aren't given here. A pair of members is compared in the methods that have both. The methods disagree on it if two put it in opposite orders, each by more than any stated margin, and it's otherwise too close to tell if one is within that margin. Signs are counted likewise. A percentage is null where the mean size is within the margin. Agreement between methods doesn't show that they're right.", "quantities": [{"quantity": "the barrier from the lowest earlier minimum on the surface to the saddle, in eV", "methods_and_checks": ["A model of a step in thermal atomic layer etching. Materials and reagents are varied systematically, so this pair needn't be a known or workable etch. A star marks what is bound to the surface. Each gas is the one written molecule, though some would condense or form dimers, as those of Al and Ga do strongly. Plane-wave PAW DFT on slabs in the DFT code, with no zero-point terms. A learned potential proposed the structures, r²SCAN+rVV10 converged them, and any other method is a single point on those. This sort missed our check against the temperatures at which chlorosilanes begin to exchange Cl for F on fluoride powders, which tests only an order. Over 14 cases, the path's highest point over the free reagent in r²SCAN+rVV10 put 16 of 22 like pairs (73%) in the measured order, where the mark was 75% and chance gives 50%. No other reagent or sort of surface was tested. Si(CH₃)₄, which doesn't react, lay above SiCl₄ on 5 of the 5 fluorides that have both values, where the mark was 5 of 6. No single step's measured barrier was found. RPBE has no dispersion term, so can put a state that dispersion binds, as it does a large adsorbed molecule, far too high. The methods' agreement is therefore also counted without it. A search with twice the effort and another seed led DFT to a highest saddle or a product over 0.1 eV lower in 8 of 28 repeated cases (by up to 1.19 eV), and to another sort of outcome in 3. On bare oxides alone, it found a lower one in 4 of 7. "], "members": [{"member": "Al(CH₃)₃", "note": "F* + Al(CH₃)₃ → CH₃* + AlF(CH₃)₂. Al goes to a bridging F of the same Ga atom. A path with no barrier was found."}, {"member": "AlCl(CH₃)₂", "note": "F* + AlCl(CH₃)₂ → CH₃* + AlFCl(CH₃). Al goes to a bridging F of the same Ga atom. In r²SCAN+rVV10 this path's own products lie 1.6 eV above the saddle.", "r²SCAN+rVV10": 0.31, "HSE06-D3(BJ)": 0.46, "rev-vdW-DF2": 0.47, "RPBE": 0.87, "ωB97M-V": 0.39}, {"member": "B(CH₃)₃", "note": "F* + B(CH₃)₃ → CH₃* + BF(CH₃)₂. B goes to a terminal F that isn't bonded to that Ga atom. In r²SCAN+rVV10 this path's own products lie 0.6 eV above the saddle. Its own record lists a doubt.", "r²SCAN+rVV10": 0.23, "HSE06-D3(BJ)": 0.25, "rev-vdW-DF2": 0.22, "RPBE": 0.4, "ωB97M-V": 0.26}, {"member": "Ga(CH₃)₃", "note": "F* + Ga(CH₃)₃ → CH₃* + GaF(CH₃)₂. Ga goes to a terminal F that isn't bonded to that Ga atom. A path with no barrier was found."}, {"member": "In(CH₃)₃", "note": "F* + In(CH₃)₃ → CH₃* + InF(CH₃)₂. In goes to a terminal F that isn't bonded to that Ga atom. A path with no barrier was found."}, {"member": "Si(CH₃)₄", "note": "F* + Si(CH₃)₄ → CH₃* + SiF(CH₃)₃. Si goes to a terminal F that isn't bonded to that Ga atom. In r²SCAN+rVV10 this path's own products lie 0.3 eV above the saddle.", "r²SCAN+rVV10": 0.76, "HSE06-D3(BJ)": 0.8, "rev-vdW-DF2": 0.67, "RPBE": 0.79, "ωB97M-V": 0.63}, {"member": "Zn(CH₃)₂", "note": "F* + Zn(CH₃)₂ → CH₃* + ZnF(CH₃). Zn goes to a terminal F that isn't bonded to that Ga atom. Another pose relaxed to a reacted state, so there may be an easier way. The Zn–F bond is already made at the path's start, and its forming may have a barrier. In r²SCAN+rVV10 this path's own products lie 2.0 eV above the saddle. Its own record lists a doubt. Its saddle is very loose, or another motion's.", "r²SCAN+rVV10": 0.1, "HSE06-D3(BJ)": 0.07, "rev-vdW-DF2": 0.07, "RPBE": 0.02, "ωB97M-V": 0.07}], "agreement": {"margin": 0.03, "all methods but RPBE": {"on_each_member's_sign": {"agree": 4, "disagree": 0}, "on_each_pair's_order": {"agree": 6, "disagree": 0}}, "all methods": {"on_each_member's_sign": {"agree": 3, "disagree": 0, "too_close_to_tell": 1}, "on_each_pair's_order": {"agree": 5, "disagree": 1}}, "HSE06-D3(BJ) against r²SCAN+rVV10": {"on_each_member's_sign": {"agree": 4, "disagree": 0}, "on_each_pair's_order": {"agree": 6, "disagree": 0}, "mean_difference": 0.045, "mean_absolute_difference_as_percent_of_the_mean_size": 17.1, "mean_absolute_difference_in_changes_between_members_as_percent_of_their_mean_size": 27.2}, "rev-vdW-DF2 against r²SCAN+rVV10": {"on_each_member's_sign": {"agree": 4, "disagree": 0}, "on_each_pair's_order": {"agree": 6, "disagree": 0}, "mean_difference": 0.0075, "mean_absolute_difference_as_percent_of_the_mean_size": 20.7, "mean_absolute_difference_in_changes_between_members_as_percent_of_their_mean_size": 37.4}, "ωB97M-V against r²SCAN+rVV10": {"on_each_member's_sign": {"agree": 4, "disagree": 0}, "on_each_pair's_order": {"agree": 6, "disagree": 0}, "mean_difference": -0.0125, "mean_absolute_difference_as_percent_of_the_mean_size": 19.3, "mean_absolute_difference_in_changes_between_members_as_percent_of_their_mean_size": 33.5}, "RPBE against r²SCAN+rVV10": {"on_each_member's_sign": {"agree": 3, "disagree": 0, "too_close_to_tell": 1}, "on_each_pair's_order": {"agree": 5, "disagree": 1}, "mean_difference": 0.17, "mean_absolute_difference_as_percent_of_the_mean_size": 60.0, "mean_absolute_difference_in_changes_between_members_as_percent_of_their_mean_size": 100.0}}}, {"quantity": "the largest rise on the whole way from the reactants to the products, any desorption included, in eV", "methods_and_checks": ["A model of a step in thermal atomic layer etching. Materials and reagents are varied systematically, so this pair needn't be a known or workable etch. A star marks what is bound to the surface. Each gas is the one written molecule, though some would condense or form dimers, as those of Al and Ga do strongly. Plane-wave PAW DFT on slabs in the DFT code, with no zero-point terms. A learned potential proposed the structures, r²SCAN+rVV10 converged them, and any other method is a single point on those. This sort missed our check against the temperatures at which chlorosilanes begin to exchange Cl for F on fluoride powders, which tests only an order. Over 14 cases, the path's highest point over the free reagent in r²SCAN+rVV10 put 16 of 22 like pairs (73%) in the measured order, where the mark was 75% and chance gives 50%. No other reagent or sort of surface was tested. Si(CH₃)₄, which doesn't react, lay above SiCl₄ on 5 of the 5 fluorides that have both values, where the mark was 5 of 6. No single step's measured barrier was found. RPBE has no dispersion term, so can put a state that dispersion binds, as it does a large adsorbed molecule, far too high. The methods' agreement is therefore also counted without it. A search with twice the effort and another seed led DFT to a highest saddle or a product over 0.1 eV lower in 8 of 28 repeated cases (by up to 1.19 eV), and to another sort of outcome in 3. On bare oxides alone, it found a lower one in 4 of 7. "], "members": [{"member": "Al(CH₃)₃", "note": "F* + Al(CH₃)₃ → CH₃* + AlF(CH₃)₂. Al goes to a bridging F of the same Ga atom. A path with no barrier was found. The rise from the adsorbed complex is unknown."}, {"member": "AlCl(CH₃)₂", "note": "F* + AlCl(CH₃)₂ → CH₃* + AlFCl(CH₃). Al goes to a bridging F of the same Ga atom. In r²SCAN+rVV10 this path's own products lie 1.6 eV above the saddle. In r²SCAN+rVV10 it is the leaving molecule's desorption (with any later settling of the surface), after the exchange, from the most strongly bound state that a separate search found, into which no path was calculated. Along the path alone it's 2.43 eV.", "r²SCAN+rVV10": 2.84, "HSE06-D3(BJ)": 2.66, "rev-vdW-DF2": 2.37, "RPBE": 1.49, "ωB97M-V": 2.74}, {"member": "B(CH₃)₃", "note": "F* + B(CH₃)₃ → CH₃* + BF(CH₃)₂. B goes to a terminal F that isn't bonded to that Ga atom. In r²SCAN+rVV10 this path's own products lie 0.6 eV above the saddle. In r²SCAN+rVV10 it is the leaving molecule's desorption (with any later settling of the surface), after the exchange, from the most strongly bound state that a separate search found, into which no path was calculated. Along the path alone it's 1.16 eV. Its own record lists a doubt.", "r²SCAN+rVV10": 1.52, "HSE06-D3(BJ)": 1.28, "rev-vdW-DF2": 1.18, "RPBE": 0.67, "ωB97M-V": 1.45}, {"member": "Ga(CH₃)₃", "note": "F* + Ga(CH₃)₃ → CH₃* + GaF(CH₃)₂. Ga goes to a terminal F that isn't bonded to that Ga atom. In r²SCAN+rVV10 it is the leaving molecule's desorption (with any later settling of the surface), after the exchange, from the most strongly bound state that a separate search found, into which no path was calculated. Along the path alone it's 2.30 eV. No saddle was found on its path.", "r²SCAN+rVV10": 2.85, "HSE06-D3(BJ)": 2.63, "rev-vdW-DF2": 2.4, "RPBE": 1.47, "ωB97M-V": 2.76}, {"member": "In(CH₃)₃", "note": "F* + In(CH₃)₃ → CH₃* + InF(CH₃)₂. In goes to a terminal F that isn't bonded to that Ga atom. In r²SCAN+rVV10 it is the leaving molecule's desorption (with any later settling of the surface), after the exchange, from the most strongly bound state that a separate search found, into which no path was calculated. Along the path alone it's 2.83 eV. No saddle was found on its path.", "r²SCAN+rVV10": 3.06, "HSE06-D3(BJ)": 2.79, "rev-vdW-DF2": 2.57, "RPBE": 1.42, "ωB97M-V": 2.97}, {"member": "Si(CH₃)₄", "note": "F* + Si(CH₃)₄ → CH₃* + SiF(CH₃)₃. Si goes to a terminal F that isn't bonded to that Ga atom. In r²SCAN+rVV10 this path's own products lie 0.3 eV above the saddle.", "r²SCAN+rVV10": 1.55, "HSE06-D3(BJ)": 1.39, "rev-vdW-DF2": 1.24, "RPBE": 0.87, "ωB97M-V": 1.51}, {"member": "Zn(CH₃)₂", "note": "F* + Zn(CH₃)₂ → CH₃* + ZnF(CH₃). Zn goes to a terminal F that isn't bonded to that Ga atom. Another pose relaxed to a reacted state, so there may be an easier way. The Zn–F bond is already made at the path's start, and its forming may have a barrier. In r²SCAN+rVV10 this path's own products lie 2.0 eV above the saddle. In r²SCAN+rVV10 it is the leaving molecule's desorption (with any later settling of the surface), after the exchange, from the most strongly bound state that a separate search found, into which no path was calculated. Along the path alone it's 2.20 eV. Its own record lists a doubt.", "r²SCAN+rVV10": 2.46, "HSE06-D3(BJ)": 2.23, "rev-vdW-DF2": 1.97, "RPBE": 1.19, "ωB97M-V": 2.37}], "agreement": {"margin": 0.03, "all methods but RPBE": {"on_each_member's_sign": {"agree": 6, "disagree": 0}, "on_each_pair's_order": {"agree": 13, "disagree": 0, "too_close_to_tell": 2}}, "all methods": {"on_each_member's_sign": {"agree": 6, "disagree": 0}, "on_each_pair's_order": {"agree": 11, "disagree": 2, "too_close_to_tell": 2}}, "HSE06-D3(BJ) against r²SCAN+rVV10": {"on_each_member's_sign": {"agree": 6, "disagree": 0}, "on_each_pair's_order": {"agree": 13, "disagree": 0, "too_close_to_tell": 2}, "mean_difference": -0.217, "mean_absolute_difference_as_percent_of_the_mean_size": 9.1, "mean_absolute_difference_in_changes_between_members_as_percent_of_their_mean_size": 6.2}, "rev-vdW-DF2 against r²SCAN+rVV10": {"on_each_member's_sign": {"agree": 6, "disagree": 0}, "on_each_pair's_order": {"agree": 13, "disagree": 0, "too_close_to_tell": 2}, "mean_difference": -0.425, "mean_absolute_difference_as_percent_of_the_mean_size": 17.9, "mean_absolute_difference_in_changes_between_members_as_percent_of_their_mean_size": 11.4}, "ωB97M-V against r²SCAN+rVV10": {"on_each_member's_sign": {"agree": 6, "disagree": 0}, "on_each_pair's_order": {"agree": 13, "disagree": 0, "too_close_to_tell": 2}, "mean_difference": -0.08, "mean_absolute_difference_as_percent_of_the_mean_size": 3.4, "mean_absolute_difference_in_changes_between_members_as_percent_of_their_mean_size": 3.0}, "RPBE against r²SCAN+rVV10": {"on_each_member's_sign": {"agree": 6, "disagree": 0}, "on_each_pair's_order": {"agree": 11, "disagree": 2, "too_close_to_tell": 2}, "mean_difference": -1.2, "mean_absolute_difference_as_percent_of_the_mean_size": 50.2, "mean_absolute_difference_in_changes_between_members_as_percent_of_their_mean_size": 54.0}}}, {"quantity": "the saddle's energy from the gas, in eV", "methods_and_checks": ["A model of a step in thermal atomic layer etching. Materials and reagents are varied systematically, so this pair needn't be a known or workable etch. A star marks what is bound to the surface. Each gas is the one written molecule, though some would condense or form dimers, as those of Al and Ga do strongly. Plane-wave PAW DFT on slabs in the DFT code, with no zero-point terms. A learned potential proposed the structures, r²SCAN+rVV10 converged them, and any other method is a single point on those. This sort missed our check against the temperatures at which chlorosilanes begin to exchange Cl for F on fluoride powders, which tests only an order. Over 14 cases, the path's highest point over the free reagent in r²SCAN+rVV10 put 16 of 22 like pairs (73%) in the measured order, where the mark was 75% and chance gives 50%. No other reagent or sort of surface was tested. Si(CH₃)₄, which doesn't react, lay above SiCl₄ on 5 of the 5 fluorides that have both values, where the mark was 5 of 6. No single step's measured barrier was found. RPBE has no dispersion term, so can put a state that dispersion binds, as it does a large adsorbed molecule, far too high. The methods' agreement is therefore also counted without it. A search with twice the effort and another seed led DFT to a highest saddle or a product over 0.1 eV lower in 8 of 28 repeated cases (by up to 1.19 eV), and to another sort of outcome in 3. On bare oxides alone, it found a lower one in 4 of 7. "], "members": [{"member": "Al(CH₃)₃", "note": "F* + Al(CH₃)₃ → CH₃* + AlF(CH₃)₂. Al goes to a bridging F of the same Ga atom. A path with no barrier was found."}, {"member": "AlCl(CH₃)₂", "note": "F* + AlCl(CH₃)₂ → CH₃* + AlFCl(CH₃). Al goes to a bridging F of the same Ga atom. In r²SCAN+rVV10 this path's own products lie 1.6 eV above the saddle.", "r²SCAN+rVV10": -2.03, "HSE06-D3(BJ)": -1.75, "rev-vdW-DF2": -1.54, "RPBE": -0.19, "ωB97M-V": -1.88}, {"member": "B(CH₃)₃", "note": "F* + B(CH₃)₃ → CH₃* + BF(CH₃)₂. B goes to a terminal F that isn't bonded to that Ga atom. In r²SCAN+rVV10 this path's own products lie 0.6 eV above the saddle. Its own record lists a doubt.", "r²SCAN+rVV10": -0.58, "HSE06-D3(BJ)": -0.4, "rev-vdW-DF2": -0.37, "RPBE": 0.67, "ωB97M-V": -0.48}, {"member": "Ga(CH₃)₃", "note": "F* + Ga(CH₃)₃ → CH₃* + GaF(CH₃)₂. Ga goes to a terminal F that isn't bonded to that Ga atom. A path with no barrier was found."}, {"member": "In(CH₃)₃", "note": "F* + In(CH₃)₃ → CH₃* + InF(CH₃)₂. In goes to a terminal F that isn't bonded to that Ga atom. A path with no barrier was found."}, {"member": "Si(CH₃)₄", "note": "F* + Si(CH₃)₄ → CH₃* + SiF(CH₃)₃. Si goes to a terminal F that isn't bonded to that Ga atom. In r²SCAN+rVV10 this path's own products lie 0.3 eV above the saddle.", "r²SCAN+rVV10": -0.34, "HSE06-D3(BJ)": -0.18, "rev-vdW-DF2": -0.22, "RPBE": 0.87, "ωB97M-V": -0.36}, {"member": "Zn(CH₃)₂", "note": "F* + Zn(CH₃)₂ → CH₃* + ZnF(CH₃). Zn goes to a terminal F that isn't bonded to that Ga atom. Another pose relaxed to a reacted state, so there may be an easier way. The Zn–F bond is already made at the path's start, and its forming may have a barrier. In r²SCAN+rVV10 this path's own products lie 2.0 eV above the saddle. Its own record lists a doubt. Its saddle is very loose, or another motion's.", "r²SCAN+rVV10": -1.55, "HSE06-D3(BJ)": -1.42, "rev-vdW-DF2": -1.26, "RPBE": -0.44, "ωB97M-V": -1.5}], "agreement": {"margin": 0.03, "all methods but RPBE": {"on_each_member's_sign": {"agree": 4, "disagree": 0}, "on_each_pair's_order": {"agree": 6, "disagree": 0}}, "all methods": {"on_each_member's_sign": {"agree": 2, "disagree": 2}, "on_each_pair's_order": {"agree": 5, "disagree": 1}}, "HSE06-D3(BJ) against r²SCAN+rVV10": {"on_each_member's_sign": {"agree": 4, "disagree": 0}, "on_each_pair's_order": {"agree": 6, "disagree": 0}, "mean_difference": 0.187, "mean_absolute_difference_as_percent_of_the_mean_size": 16.7, "mean_absolute_difference_in_changes_between_members_as_percent_of_their_mean_size": 7.8}, "rev-vdW-DF2 against r²SCAN+rVV10": {"on_each_member's_sign": {"agree": 4, "disagree": 0}, "on_each_pair's_order": {"agree": 6, "disagree": 0}, "mean_difference": 0.277, "mean_absolute_difference_as_percent_of_the_mean_size": 24.7, "mean_absolute_difference_in_changes_between_members_as_percent_of_their_mean_size": 19.7}, "ωB97M-V against r²SCAN+rVV10": {"on_each_member's_sign": {"agree": 4, "disagree": 0}, "on_each_pair's_order": {"agree": 6, "disagree": 0}, "mean_difference": 0.07, "mean_absolute_difference_as_percent_of_the_mean_size": 7.1, "mean_absolute_difference_in_changes_between_members_as_percent_of_their_mean_size": 9.3}, "RPBE against r²SCAN+rVV10": {"on_each_member's_sign": {"agree": 2, "disagree": 2}, "on_each_pair's_order": {"agree": 5, "disagree": 1}, "mean_difference": 1.35, "mean_absolute_difference_as_percent_of_the_mean_size": 120.2, "mean_absolute_difference_in_changes_between_members_as_percent_of_their_mean_size": 36.9}}}, {"quantity": "the adsorption energy, in eV", "methods_and_checks": ["A model of a step in thermal atomic layer etching. Materials and reagents are varied systematically, so this pair needn't be a known or workable etch. A star marks what is bound to the surface. Each gas is the one written molecule, though some would condense or form dimers, as those of Al and Ga do strongly. Plane-wave PAW DFT on slabs in the DFT code, with no zero-point terms. A learned potential proposed the structures, r²SCAN+rVV10 converged them, and any other method is a single point on those. This sort missed our check against the temperatures at which chlorosilanes begin to exchange Cl for F on fluoride powders, which tests only an order. Over 14 cases, the path's highest point over the free reagent in r²SCAN+rVV10 put 16 of 22 like pairs (73%) in the measured order, where the mark was 75% and chance gives 50%. No other reagent or sort of surface was tested. Si(CH₃)₄, which doesn't react, lay above SiCl₄ on 5 of the 5 fluorides that have both values, where the mark was 5 of 6. No single step's measured barrier was found. RPBE has no dispersion term, so can put a state that dispersion binds, as it does a large adsorbed molecule, far too high. The methods' agreement is therefore also counted without it. A search with twice the effort and another seed led DFT to a highest saddle or a product over 0.1 eV lower in 8 of 28 repeated cases (by up to 1.19 eV), and to another sort of outcome in 3. On bare oxides alone, it found a lower one in 4 of 7. "], "members": [{"member": "Al(CH₃)₃", "note": "F* + Al(CH₃)₃ → CH₃* + AlF(CH₃)₂. The gas is bound as an adduct, by its Al to the surface's F. A ligand has all but passed to the surface. Its own record lists a doubt.", "r²SCAN+rVV10": -2.54, "HSE06-D3(BJ)": -2.38, "rev-vdW-DF2": -2.24, "RPBE": -1.2, "ωB97M-V": -2.47}, {"member": "AlCl(CH₃)₂", "note": "F* + AlCl(CH₃)₂ → CH₃* + AlFCl(CH₃). The gas is bound as an adduct, by its Al to the surface's F.", "r²SCAN+rVV10": -2.33, "HSE06-D3(BJ)": -2.21, "rev-vdW-DF2": -2.0, "RPBE": -1.06, "ωB97M-V": -2.27}, {"member": "B(CH₃)₃", "note": "F* + B(CH₃)₃ → CH₃* + BF(CH₃)₂. Its own record lists a doubt.", "r²SCAN+rVV10": -0.82, "HSE06-D3(BJ)": -0.65, "rev-vdW-DF2": -0.59, "RPBE": 0.27, "ωB97M-V": -0.74}, {"member": "Si(CH₃)₄", "note": "F* + Si(CH₃)₄ → CH₃* + SiF(CH₃)₃.", "r²SCAN+rVV10": -1.1, "HSE06-D3(BJ)": -0.98, "rev-vdW-DF2": -0.89, "RPBE": 0.08, "ωB97M-V": -0.99}, {"member": "Zn(CH₃)₂", "note": "No reliable value was found."}], "agreement": {"margin": 0.03, "all methods but RPBE": {"on_each_member's_sign": {"agree": 4, "disagree": 0}, "on_each_pair's_order": {"agree": 6, "disagree": 0}}, "all methods": {"on_each_member's_sign": {"agree": 2, "disagree": 2}, "on_each_pair's_order": {"agree": 6, "disagree": 0}}, "HSE06-D3(BJ) against r²SCAN+rVV10": {"on_each_member's_sign": {"agree": 4, "disagree": 0}, "on_each_pair's_order": {"agree": 6, "disagree": 0}, "mean_difference": 0.143, "mean_absolute_difference_as_percent_of_the_mean_size": 8.4, "mean_absolute_difference_in_changes_between_members_as_percent_of_their_mean_size": 3.0}, "rev-vdW-DF2 against r²SCAN+rVV10": {"on_each_member's_sign": {"agree": 4, "disagree": 0}, "on_each_pair's_order": {"agree": 6, "disagree": 0}, "mean_difference": 0.267, "mean_absolute_difference_as_percent_of_the_mean_size": 15.8, "mean_absolute_difference_in_changes_between_members_as_percent_of_their_mean_size": 6.7}, "ωB97M-V against r²SCAN+rVV10": {"on_each_member's_sign": {"agree": 4, "disagree": 0}, "on_each_pair's_order": {"agree": 6, "disagree": 0}, "mean_difference": 0.08, "mean_absolute_difference_as_percent_of_the_mean_size": 4.7, "mean_absolute_difference_in_changes_between_members_as_percent_of_their_mean_size": 2.5}, "RPBE against r²SCAN+rVV10": {"on_each_member's_sign": {"agree": 2, "disagree": 2}, "on_each_pair's_order": {"agree": 6, "disagree": 0}, "mean_difference": 1.22, "mean_absolute_difference_as_percent_of_the_mean_size": 71.9, "mean_absolute_difference_in_changes_between_members_as_percent_of_their_mean_size": 13.1}}}, {"quantity": "the reaction energy, in eV", "methods_and_checks": ["A model of a step in thermal atomic layer etching. Materials and reagents are varied systematically, so this pair needn't be a known or workable etch. A star marks what is bound to the surface. Each gas is the one written molecule, though some would condense or form dimers, as those of Al and Ga do strongly. Plane-wave PAW DFT on slabs in the DFT code, with no zero-point terms. A learned potential proposed the structures, r²SCAN+rVV10 converged them, and any other method is a single point on those. This sort missed our check against the temperatures at which chlorosilanes begin to exchange Cl for F on fluoride powders, which tests only an order. Over 14 cases, the path's highest point over the free reagent in r²SCAN+rVV10 put 16 of 22 like pairs (73%) in the measured order, where the mark was 75% and chance gives 50%. No other reagent or sort of surface was tested. Si(CH₃)₄, which doesn't react, lay above SiCl₄ on 5 of the 5 fluorides that have both values, where the mark was 5 of 6. No single step's measured barrier was found. RPBE has no dispersion term, so can put a state that dispersion binds, as it does a large adsorbed molecule, far too high. The methods' agreement is therefore also counted without it. A search with twice the effort and another seed led DFT to a highest saddle or a product over 0.1 eV lower in 8 of 28 repeated cases (by up to 1.19 eV), and to another sort of outcome in 3. On bare oxides alone, it found a lower one in 4 of 7. "], "members": [{"member": "Al(CH₃)₃", "note": "F* + Al(CH₃)₃ → CH₃* + AlF(CH₃)₂. Its own record lists a doubt.", "r²SCAN+rVV10": -0.55, "HSE06-D3(BJ)": -0.52, "rev-vdW-DF2": -0.71, "RPBE": -0.48, "ωB97M-V": -0.59}, {"member": "AlCl(CH₃)₂", "note": "F* + AlCl(CH₃)₂ → CH₃* + AlFCl(CH₃).", "r²SCAN+rVV10": -0.39, "HSE06-D3(BJ)": -0.35, "rev-vdW-DF2": -0.55, "RPBE": -0.31, "ωB97M-V": -0.42}, {"member": "B(CH₃)₃", "note": "F* + B(CH₃)₃ → CH₃* + BF(CH₃)₂. Its own record lists a doubt.", "r²SCAN+rVV10": -0.03, "HSE06-D3(BJ)": -0.04, "rev-vdW-DF2": -0.17, "RPBE": 0.02, "ωB97M-V": -0.08}, {"member": "Ga(CH₃)₃", "note": "F* + Ga(CH₃)₃ → CH₃* + GaF(CH₃)₂.", "r²SCAN+rVV10": 0.21, "HSE06-D3(BJ)": 0.23, "rev-vdW-DF2": 0.04, "RPBE": 0.24, "ωB97M-V": 0.19}, {"member": "In(CH₃)₃", "note": "F* + In(CH₃)₃ → CH₃* + InF(CH₃)₂.", "r²SCAN+rVV10": 0.24, "HSE06-D3(BJ)": 0.3, "rev-vdW-DF2": 0.05, "RPBE": 0.24, "ωB97M-V": 0.27}, {"member": "Si(CH₃)₄", "note": "F* + Si(CH₃)₄ → CH₃* + SiF(CH₃)₃.", "r²SCAN+rVV10": -0.08, "HSE06-D3(BJ)": -0.05, "rev-vdW-DF2": -0.18, "RPBE": 0.01, "ωB97M-V": -0.12}, {"member": "Zn(CH₃)₂", "note": "F* + Zn(CH₃)₂ → CH₃* + ZnF(CH₃). Its own record lists a doubt.", "r²SCAN+rVV10": 0.44, "HSE06-D3(BJ)": 0.43, "rev-vdW-DF2": 0.27, "RPBE": 0.46, "ωB97M-V": 0.41}], "agreement": {"margin": 0.03, "all methods but RPBE": {"on_each_member's_sign": {"agree": 6, "disagree": 0, "too_close_to_tell": 1}, "on_each_pair's_order": {"agree": 19, "disagree": 0, "too_close_to_tell": 2}}, "all methods": {"on_each_member's_sign": {"agree": 5, "disagree": 0, "too_close_to_tell": 2}, "on_each_pair's_order": {"agree": 19, "disagree": 0, "too_close_to_tell": 2}}, "HSE06-D3(BJ) against r²SCAN+rVV10": {"on_each_member's_sign": {"agree": 6, "disagree": 0, "too_close_to_tell": 1}, "on_each_pair's_order": {"agree": 19, "disagree": 0, "too_close_to_tell": 2}, "mean_difference": 0.0229, "mean_absolute_difference_as_percent_of_the_mean_size": 10.3, "mean_absolute_difference_in_changes_between_members_as_percent_of_their_mean_size": 7.1}, "rev-vdW-DF2 against r²SCAN+rVV10": {"on_each_member's_sign": {"agree": 6, "disagree": 0, "too_close_to_tell": 1}, "on_each_pair's_order": {"agree": 19, "disagree": 0, "too_close_to_tell": 2}, "mean_difference": -0.156, "mean_absolute_difference_as_percent_of_the_mean_size": 56.2, "mean_absolute_difference_in_changes_between_members_as_percent_of_their_mean_size": 7.5}, "ωB97M-V against r²SCAN+rVV10": {"on_each_member's_sign": {"agree": 6, "disagree": 0, "too_close_to_tell": 1}, "on_each_pair's_order": {"agree": 20, "disagree": 0, "too_close_to_tell": 1}, "mean_difference": -0.0257, "mean_absolute_difference_as_percent_of_the_mean_size": 12.4, "mean_absolute_difference_in_changes_between_members_as_percent_of_their_mean_size": 6.4}, "RPBE against r²SCAN+rVV10": {"on_each_member's_sign": {"agree": 5, "disagree": 0, "too_close_to_tell": 2}, "on_each_pair's_order": {"agree": 19, "disagree": 0, "too_close_to_tell": 2}, "mean_difference": 0.0486, "mean_absolute_difference_as_percent_of_the_mean_size": 17.5, "mean_absolute_difference_in_changes_between_members_as_percent_of_their_mean_size": 9.5}}}]}